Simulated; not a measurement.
{"formula": "CuF2", "space_group": "P4_2/mnm", "property": "electric field gradients and quadrupole couplings", "method": {"name": "r²SCAN+U (U = 3 eV on Cu)", "program": "dft", "known_error": "In our tests on 74 crystals, none a known magnet or with a U, 83 quadrupole couplings lay typically 10% from the measured ones, but small ones can be far off, and in four salts with nearly degenerate d orbitals Fe's Mössbauer splittings were mostly 1.6 to 3 times too large."}, "notes": ["The gradients are for atoms at rest. Vzz is the tensor's principal value of largest size. A coupling is the size of eQVzz/h, for the isotope's tabulated quadrupole moment Q (Stone, IAEA, INDC(NDS)-0833, 2021).", "The gradients are those of the magnetic state, whose order, uneven filling of the orbitals or slight distortion can give a site a gradient or an asymmetry that the structure's symmetry forbids. Where it makes a site's atoms differ, the largest is given. An NQR line leaves out the hyperfine field of that order, which would split it.", "The remaining notes are on the crystal's structure and ground state.", "A measured crystal that otherwise matches it is reported with a distortion to a lower symmetry, which the calculated one lacks.", "In our tests on five chlorides and bromides, the gap in r²SCAN with a U was up to 1.5 eV too narrow. We have tested no fluoride, whose gap may be several eV too narrow.", "r²SCAN+U can choose the wrong magnetic order, or give one to a crystal that really has none."], "caution": "Some of these results are doubtful; see the notes after them.", "values": {"sites": {"Cu": {"Vzz_1e21_V_per_m2": 26.5, "asymmetry": 0.23, "Vzz_axis": "at right angles to c (towards a neighbouring F)", "isotope": "63Cu", "quadrupole_coupling_size_MHz": 141, "highest_NQR_line_MHz": 71.0}, "F": {"Vzz_1e21_V_per_m2": -9.57, "asymmetry": 0.94}}}, "structure": {"cell": {"a": 4.515, "c": 3.29}, "sites": [["Cu", "2a", 0, 0, 0], ["F", "4f", 0.2943, 0.2943, 0]], "relaxed_in": "r²SCAN+U (U = 3 eV on Cu)", "starting_structure": "a calculated one from the Open Quantum Materials Database"}, "ground_state": {"method": "r²SCAN+U", "program": "dft", "energy_above_hull_meV_per_atom": 11, "magnetic_order": "antiferromagnetic"}, "notes_on_the_results": {"notes": ["By Löwdin's projections, Cu's d orbitals hold 9.14 electrons, and dxy + dx²−y² − (dxz + dyz)/2 − dz² is +0.80, with z along the axis of Vzz. These counts move charge from anions to cations, so they compare only between sites with like neighbours, and to about 0.03 electron. A positive imbalance makes Vzz more positive, but uneven p orbitals, which aren't counted, often outweigh it.", "Where the asymmetry is near 1, Vzz's sign and axis say little.", "The remaining notes are on the crystal's structure and ground state.", "The crystal lies 11 meV per atom above another structure of this formula, a measured one (COD 1533167) in space group P2_1/c.", "The electrons with a U may settle in several states, and this is the lowest that a search found in this cell."]}, "run_times": {"this_property": ["r²SCAN+U single point with electric field gradients (6 atoms, 512 k-points, spin-polarised): 22 s on 4 vCPUs (AMD EPYC).", "r²SCAN+U single point (6 atoms, 512 k-points, spin-polarised): 18 s on 4 vCPUs (AMD EPYC).", "Together these used 2.7 vCPU-minutes."]}}